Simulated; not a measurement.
{"formula": "TlReO4", "space_group": "P2_1/c", "property": "refractive index and optical absorption", "method": {"name": "r²SCAN by independent particles, moved to HSE06's gap, without excitons, local fields, phonons or spin–orbit coupling", "program": "dft", "known_error": "In our tests on 54 crystals with direct gaps over 1.2 eV, it missed the refractive index measured below the gap by 3% on average, while Abbe numbers were about a quarter too high, and absorption near the edge was often only half the measured."}, "notes": ["If p, d or f levels of Tl and Re form a band edge, spin–orbit coupling mixes them, which can shrink the spread between polarisations.", "The onsets share the error of HSE06's gap. In our tests on 35 oxides of early transition metals to which it gave over 4 eV, HSE06's gap was always wider than the measured one, mostly an edge of absorption, by 1.0 eV on average.", "Coordinates of k are in the reciprocal axes of the conventional cell.", "The remaining notes are on the crystal's structure and ground state.", "The gap in r²SCAN is typically 20 to 30% too narrow, by our tests."], "caution": "Some of these results are doubtful; see the notes after them.", "structure": {"cell": {"a": 17.46, "b": 13.103, "c": 5.685, "beta": 90.58}, "sites": [["Tl", "4e", 0.0792, 0.1294, 0.4747], ["Tl", "4e", 0.2458, 0.6307, 0.9887], ["Tl", "4e", 0.4153, 0.1237, 0.4934], ["Re", "4e", 0.0832, 0.6126, 0.5305], ["Re", "4e", 0.2501, 0.1244, 0.9834], ["Re", "4e", 0.4166, 0.6279, 0.4935], ["O", "4e", 0.0097, 0.692, 0.4386], ["O", "4e", 0.077, 0.59, 0.8305], ["O", "4e", 0.0776, 0.4995, 0.3749], ["O", "4e", 0.1703, 0.6706, 0.4736], ["O", "4e", 0.1818, 0.2039, 0.8583], ["O", "4e", 0.2106, 0.0561, 0.2127], ["O", "4e", 0.2823, 0.0411, 0.7691], ["O", "4e", 0.3269, 0.1953, 0.0883], ["O", "4e", 0.3481, 0.7045, 0.3597], ["O", "4e", 0.374, 0.5547, 0.7097], ["O", "4e", 0.4566, 0.5492, 0.2828], ["O", "4e", 0.4885, 0.7015, 0.6192]], "relaxed_in": "r²SCAN", "starting_structure": "a measured one from the Crystallography Open Database"}, "values": {"refractive_index_at_long_wavelengths": 2.04, "electronic_permittivity": 4.17, "refractive_index_at_589_nm": 2.11, "refractive_index_at_589_nm_by_polarisation": {"along b": 2.09, "at 38° from c": 2.11, "at 39° from a": 2.13}, "birefringence_at_long_wavelengths": 0.029, "birefringence_at_589_nm": 0.039, "abbe_number": 22, "onset_of_direct_absorption_at_1_per_μm_eV": 4.26, "onset_above_band_gap_eV": 0.0, "onset_of_direct_absorption_at_10_per_μm_eV": 4.28, "direct_absorption_at_589_nm_per_μm": 0, "efficiency_of_an_ideal_solar_cell_0.5_μm_thick_by_direct_absorption_percent": 0.0}, "ground_state": {"method": "r²SCAN", "program": "dft", "energy_above_hull_meV_per_atom": 0, "magnetic_order": "none"}, "notes_on_the_results": {"notes": ["Every transition is moved up by 0.71 eV, which makes the least direct gap 4.26 eV, as in HSE06. That is also its band gap, to within 0.02 eV.", "The transition across r²SCAN's least direct gap, at a point near k = (0.21, 0, −0.43), is allowed: its Kane energy 2|p|²/m is 1.06 eV, as a mean over polarisations.", "Some polarisation reaches 1 per μm at 4.26 eV, and at 4.43 eV all of them do, a spread of 0.17 eV. The first polarisation lies along c and the last along b, 90° apart.", "Up to 11 eV, the mean ε₂, smoothed by 0.1 eV, has peaks of 2.5 at 4.7 eV, 7.5 at 6.0 eV, 6.3 at 8.0 eV and 5.4 at 9.3 eV.", "Spin–orbit coupling, which is left out, narrows the least direct gap by 0.08 eV, and may move the onsets by as much."]}, "run_times": {"this_property": ["HSE06 single point with band energies (72 atoms, 4 k-points, bands at 12 k-points): 3.6 min on 32 vCPUs (Intel Xeon).", "r²SCAN single point with independent-particle optics (72 atoms, 16 k-points, 8-point k-mesh for the optics, 627 bands, k·p interpolation between the k-points): 3.1 min on 16 vCPUs (Intel Xeon).", "r²SCAN single point with independent-particle optics (72 atoms, 16 k-points, 1 k-point for the optics, 197 empty bands): 3.6 min on 16 vCPUs (Intel Xeon).", "Together these used 3.7 vCPU-hours."]}}